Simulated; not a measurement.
{"formula": "CaLaCo", "space_group": "P-3m1", "property": "relaxed structure and formation energy", "method": {"name": "r²SCAN", "program": "dft", "known_error": "On magnetic metals in our tests, it missed measured formation enthalpies by 0.08 eV per atom and volumes by 2% on average. Its competing phases and elements may have used one too. Put on one zero, their energies agreed within 0.13 meV per atom in nine of ten, but about one magnetic run in fifty ended in another state."}, "notes": ["A learned potential took the relaxation's first steps, and DFT finished it. No distortion of lower symmetry was looked for, except any that an order of spins or orbitals brings, so the crystal may be unstable against one.", "The hull is built from a list of measured and predicted phases of these elements, in the same method. Most of those were relaxed by a learned potential and then loosely by DFT, which in a few left the potential's cell as it was.", "In our tests the cohesive energies of 22 transition metals missed by 0.4 eV per atom on average, and a compound carries its elements' errors in proportion.", "The states at the Fermi level are averaged over about 0.1 eV.", "Our list of phases has no other structure of this formula, so none was compared.", "r²SCAN puts the magnetic metals Cr, Fe and Co too low in energy beside many of their compounds, so one that has been made can seem unstable, most of all where that element is among its competing phases. In our tests, the formation energies of CoSb, Co₂P, Zr₂Co, HfCo₂, FeGe, FeSi and Cr₃Si lay about 0.1 to 0.2 eV per atom above measured ones, but those of Pt's alloys with Cr or Fe (CrPt₃, FePt, FePt₃ and Fe₃Pt) lay about as far below.", "r²SCAN can give a metal moments that are too large, or that the real one lacks, and can choose the wrong order."], "caution": "Some of these results are doubtful; see the notes after them.", "values": {"formation_energy_eV_per_atom": -0.026, "energy_above_hull_meV_per_atom": 20, "cohesive_energy_eV_per_atom": 3.61, "band_gap_eV": 0.0, "states_at_fermi_level_per_eV_per_atom": 0.65, "unenhanced_sommerfeld_coefficient_mJ_per_K2_per_mol_of_atoms": 1.54, "density_g_per_cm3": 4.08, "volume_Å3_per_atom": 32.31, "magnetic_order": "antiferromagnetic", "kind_of_order_is_decided_in_this_method": true, "net_moment_μB_per_formula_unit": 0.0, "dimensions_of_bonding": 3, "is_polar": false, "nearest_neighbours_Å": {"Co–Co": 2.31, "La–Co": 3.03, "Ca–Ca": 3.97}, "neighbours": {"Ca": "9 Ca (3 at 3.97 and 6 at 4.01 Å) and 3 La at 4.09 Å [cuboctahedron]", "La": "6 Co (3 at 3.03 and 3 at 3.08 Å), 7 La (1 at 3.99 and 6 at 4.01 Å) and 3 Ca at 4.09 Å", "Co": "3 Co at 2.31 Å and 6 La (3 at 3.03 and 3 at 3.08 Å)"}, "lowest_mixture_of_other_formulas": [{"formula": "LaCo", "space_group": "P6_3/mmc", "share_of_atoms": 0.667, "formation_energy_eV_per_atom": -0.07, "structure_is_from": "our own calculations"}, {"formula": "Ca", "share_of_atoms": 0.333}], "energy_above_that_mixture_meV_per_atom": 20}, "structure": {"cell": {"a": 4.006, "c": 13.945}, "sites": [["Ca", "2d", "1/3", "2/3", 0.1155], ["La", "2c", 0, 0, 0.3571], ["Co", "2d", "1/3", "2/3", 0.4972]], "relaxed_in": "r²SCAN", "before_relaxation": {"source": "a guess, made by putting other elements into another crystal's structure, and relaxing or resizing it with learned potentials", "space_group": "P-3m1", "cell": {"a": 3.972, "c": 13.804}, "sites": [["Ca", "2d", "1/3", "2/3", 0.1162], ["La", "2c", 0, 0, 0.365], ["Co", "2d", "1/3", "2/3", 0.4987]]}}, "notes_on_the_results": {"notes": ["The formation energy is relative to fcc Ca, double hcp La and ferromagnetic fcc Co (lower in r²SCAN than its usual form).", "In its magnetic order, a distortion shifts atoms by up to 0.04 Å, which is averaged out in the structure that is given."]}, "run_times": {"relaxation_and_ground_state": ["The learned potential PET-OMat, first guess at the structure, which DFT may not use (6 atoms): 11 s on 4 vCPUs (AMD EPYC).", "r²SCAN single point, 6 runs (6 atoms): from 10 s (300 k-points, light settings) to 66 s (576 k-points, spin-polarised) on 4 vCPUs (AMD EPYC), summing to 3.0 min.", "r²SCAN single point, 11 runs (spin-polarised): from 14 s (12 atoms, 144 k-points, light settings) to 69 s (24 atoms, 144 k-points) on 16 vCPUs (AMD EPYC), summing to 6.4 min.", "r²SCAN relaxation, 6 runs (spin-polarised): from 23 s (6 atoms, 225 k-points, 6 steps) to 99 s (12 atoms, 288 k-points, 5 steps) on 16 vCPUs (AMD EPYC), summing to 6.2 min.", "r²SCAN single point (6 atoms, 300 k-points, spin-polarised, light settings): 3.2 min on 4 vCPUs (AMD EPYC).", "r²SCAN single point with band energies (24 atoms, 144 k-points, bands at 58 k-points, spin-polarised): 2.6 min on 16 vCPUs (AMD EPYC).", "Together these used 4.5 vCPU-hours."]}}